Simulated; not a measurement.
{"formula": "Hf3CuZn12", "space_group": "P4/mmm", "property": "Bader charges", "method": {"name": "r²SCAN, with Bader's analysis of the density", "program": "our DFT code", "known_error": "In our tests on over 100 crystals, our DFT code's and VASP's mean charges of an element differed by 0.01 e in the median, and by about 0.3 e at most, in perchlorates, where our DFT code's match a calculation with all the electrons."}, "notes": ["Sites are numbered by element in the order of the structure's list, and are given only where an element's atoms differ by 0.05 e or more.", "A Bader charge is not an oxidation state: in a salt it's usually smaller, and in an alloy it also counts how the atoms share the space.", "Our own script averages the atoms' charges, and gives any maximum of the density on a bond between two like atoms of a non-metal or metalloid to those atoms.", "Electrons between the atoms, as in an electride, count as an atom's unless the density has a maximum there.", "The values leave out spin–orbit coupling."], "structure": {"cell": {"a": 4.037, "c": 14.971}, "sites": [["Hf", "1a", 0, 0, 0], ["Hf", "2g", 0, 0, 0.2627], ["Cu", "1b", 0, 0, 0.5], ["Zn", "1c", 0.5, 0.5, 0], ["Zn", "1d", 0.5, 0.5, 0.5], ["Zn", "2h", 0.5, 0.5, 0.2645], ["Zn", "4i", 0, 0.5, 0.1311], ["Zn", "4i", 0, 0.5, 0.3919]], "relaxed_in": "r²SCAN", "starting_structure": "a calculated one from the Alexandria database"}, "values": {"mean_charges_e": {"Hf": 1.36, "Cu": -0.23, "Zn": -0.32}, "charges_of_unlike_sites_e": {"Zn1": -0.43, "Zn2": 0.03, "Zn3": -0.38, "Zn4": -0.46, "Zn5": -0.22}, "mean_basin_volumes_Å3": {"Hf": 14.9, "Cu": 13.5, "Zn": 15.5}}, "ground_state": {"method": "r²SCAN", "program": "our DFT code", "energy_above_hull_meV_per_atom": 30, "magnetic_order": "none"}, "run_times": {"this_property": ["Our DFT code, r²SCAN single point with Bader charges (16 atoms, 392 k-points): 56 s on 4 vCPUs (AMD EPYC)."]}}